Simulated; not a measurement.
{"formula": "Na5VO5", "space_group": "Pbcm", "property": "relaxed structure and formation energy", "method": {"name": "r²SCAN", "program": "dft", "known_error": "On oxides and halides in our tests, it missed measured formation enthalpies by 0.07 eV per atom and volumes by 1% on average. Its competing phases and elements may have used any of our builds. Put on one zero, their energies agreed within 0.13 meV per atom in nine of ten, but about one magnetic run in fifty ended in another state."}, "notes": ["A learned potential took the relaxation's first steps, and DFT finished it. No distortion of lower symmetry was looked for, except any that an order of spins or orbitals brings, so the crystal may be unstable against one.", "The hull is built from a list of measured and predicted phases of these elements, in the same method. Most of those were relaxed by a learned potential and then loosely by DFT, which in a few left the potential's cell as it was.", "In our tests the cohesive energies of 22 transition metals missed by 0.4 eV per atom on average, and a compound carries its elements' errors in proportion.", "A label such as Na1 counts that element's sites, in the structure's order.", "The formation energy is relative to bcc Na, bcc V and O₂ molecules.", "In our tests on thirteen oxides of pentavalent V, the gap in r²SCAN was from 13% narrower than the measured one to 30% wider, and more often wider."], "caution": "Some of these results are doubtful; see the notes after them.", "structure": {"cell": {"a": 5.742, "b": 15.951, "c": 6.564}, "sites": [["Na", "4c", 0.0209, 0.25, 0], ["Na", "4d", 0.1754, 0.0839, 0.25], ["Na", "4d", 0.5061, 0.2307, 0.25], ["Na", "8e", 0.2805, 0.5814, 0.0145], ["V", "4d", 0.2877, 0.4071, 0.25], ["O", "4d", -0.0089, 0.9461, 0.25], ["O", "4d", 0.1404, 0.6726, 0.25], ["O", "4d", 0.4812, 0.4887, 0.25], ["O", "8e", 0.3448, 0.1532, 0.5391]], "relaxed_in": "r²SCAN", "before_relaxation": {"source": "a calculated one from the Materials Project", "space_group": "Pbcm", "cell": {"a": 5.859, "b": 16.295, "c": 6.674}, "sites": [["Na", "4c", 0.0113, 0.25, 0], ["Na", "4d", 0.1651, 0.0846, 0.25], ["Na", "4d", 0.5, 0.231, 0.25], ["Na", "8e", 0.29, 0.5828, 0.0139], ["V", "4d", 0.2773, 0.4066, 0.25], ["O", "4d", 0.0023, 0.9442, 0.25], ["O", "4d", 0.1496, 0.6729, 0.25], ["O", "4d", 0.4702, 0.4881, 0.25], ["O", "8e", 0.3358, 0.1535, 0.5383]]}}, "values": {"formation_energy_eV_per_atom": -2.081, "energy_above_hull_meV_per_atom": 0, "cohesive_energy_eV_per_atom": 4.29, "band_gap_eV": 2.47, "gap_is_direct": false, "least_direct_gap_eV": 2.5, "density_g_per_cm3": 2.72, "volume_Å3_per_atom": 13.66, "magnetic_order": "none", "dimensions_of_bonding": 3, "is_polar": false, "nearest_neighbours_Å": {"V–O": 1.71, "Na–O": 2.23}, "neighbours": {"Na1": "4 O (2 at 2.25 and 2 at 2.43 Å) [NaO₄, with angles of 80, 92, 126 and 131°]", "Na2 and Na3": "5 O at 2.23 to 2.49 Å", "Na4": "6 O (5 at 2.27 to 2.48 and 1 at 3.08 Å), 1 V at 3.03 Å and 3 Na (1 at 3.04 and 2 at 3.09 Å)", "V": "4 O (1 at 1.71 and 3 at 1.72 Å) [VO₄ tetrahedron]", "O1": "1 V at 1.72 Å and 5 Na (3 at 2.44 and 2 at 3.08 Å)", "O2": "6 Na at 2.23 to 2.30 Å", "O3 and O4": "1 V at 1.71 to 1.72 Å and 5 Na at 2.40 to 2.49 Å"}, "shortest_distances_of_other_pairs_Å": {"Na–Na": 3.01}, "lowest_mixture_of_other_formulas": [{"formula": "Na3VO4", "space_group": "Pmn2_1", "share_of_atoms": 0.727, "formation_energy_eV_per_atom": -2.343, "structure_is_from": "the Materials Project"}, {"formula": "Na2O", "space_group": "Fm-3m", "share_of_atoms": 0.273, "formation_energy_eV_per_atom": -1.356, "structure_is_from": "the Materials Project"}], "energy_above_that_mixture_meV_per_atom": -7}, "notes_on_the_results": {"notes": ["Through its 4 to 6 O, each Na shares a face with 0 to 1 Na, edges with 4 to 9 Na and 0 to 2 V, and corners with 3 to 10 Na (Na–O–Na 90 to 173°) and 1 to 4 V. Through its 4 O, V shares edges with 5 Na, and corners with 10 Na.", "Learned potentials relaxed some other structures of this formula and put them higher, and DFT didn't calculate them, so one may still be lower. The nearest is in space group C2/c, and is estimated to lie about 50 meV per atom higher.", "The relaxed crystal is itself among the listed phases, one from the Materials Project, and the Materials Project or the COD lists a sample in its space group.", "No moments survive from a start with parallel spins.", "The band gap is indirect, from the zone-boundary point k = (0.5, 0, 0) to the zone-boundary point k = (0.5, 0, 0.5). The least direct gap lies at a point near k = (0.5, 0.02, 0.36). Here k is in the reciprocal axes of the conventional cell."]}, "run_times": {"relaxation_and_ground_state": ["The learned potential PET-OMat, first guess at the structure, which DFT may not use (44 atoms): 12 s on 4 vCPUs (AMD EPYC).", "r²SCAN single point, 2 runs (44 atoms): 33 s (72 k-points) and 51 s (18 k-points, spin-polarised) on 4 vCPUs (Intel Xeon).", "r²SCAN relaxation (44 atoms, 18 k-points, 7 steps): 87 s on 4 vCPUs (Intel Xeon Platinum 8259CL).", "r²SCAN single point with band energies, 3 runs (44 atoms, 18 k-points): from 36 s (bands at 17 k-points) to 2.0 min (bands at 48 k-points) on 4 vCPUs, summing to 3.7 min.", "Together these used 27 vCPU-minutes."]}}